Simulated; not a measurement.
{"formula": "PdTe2", "space_group": "P-3m1", "property": "Raman spectrum", "method": {"name": "harmonic modes at Γ, from force constants by displacements in r²SCAN+rVV10", "program": "The DFT code, with our own scripts for the modes and their symmetries", "known_error": "In our tests on 8 metals, half of 23 measured Raman lines were met within 2.1%, but three were 13 to 15% off."}, "notes": ["The lines' areas aren't calculated.", "The k-points can move a metal's low modes far: in our tests a denser mesh raised one by half in one metal, and made a large imaginary one real in another.", "The values leave out spin–orbit coupling."], "caution": "Some of these results are doubtful; see the notes after them.", "values": {"lines_allowed_by_symmetry": 2, "strongest_line_cm-1": null, "strongest_line_percent_of_area": null, "strongest_line_efficiency_1e-9_per_cm_per_sr": null, "total_efficiency_1e-9_per_cm_per_sr": null, "lines": [{"frequency_cm-1": 69, "symmetry": "Eg", "kinetic_energy_and_motion": "Te 100%"}, {"frequency_cm-1": 130, "symmetry": "A1g", "kinetic_energy_and_motion": "Te 100%"}], "optical_modes_by_where_symmetry_allows_them": {"Raman": "A1g + Eg", "infrared": "A2u + Eu"}}, "structure": {"cell": {"a": 4.052, "c": 5.162}, "sites": [["Pd", "1a", 0, 0, 0], ["Te", "2d", "1/3", "2/3", 0.2658]], "relaxed_in": "r²SCAN+rVV10", "starting_structure": "a measured one from the Crystallography Open Database"}, "ground_state": {"method": "r²SCAN+rVV10", "program": "dft", "energy_above_hull_meV_per_atom": 0, "magnetic_order": "none"}, "notes_on_the_results": {"notes": ["In r²SCAN+rVV10 the crystal has no gap, so any laser would be in resonance.", "A separate calculation of its harmonic spectrum, by frozen waves, found no imaginary mode at its own wavevectors."]}, "run_times": {"this_property": ["r²SCAN+rVV10 finite-difference Γ-point phonons with their ground state (3 atoms, 3,328 k-points): 87 s on 16 vCPUs (AMD EPYC)."]}}